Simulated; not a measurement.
{"property": "core-level binding energies and their shifts (XPS)", "surface": "AlN(10-10), with one NH₂ on each top Al and one H on each top N", "species": "What this step leaves on the surface.", "step": "Co-reactant's ligand exchange, on AlN(10-10), with one NH₂ on each top Al and one H on each top N: first AlMe₃ monomer binds at N–H and loses Me as CH₄; and in this step N₂H₄ replaces the grafted group's Me with NHNH₂, releasing CH₄", "equation": "N–AlMe₂* + N₂H₄ → N–AlMe(NHNH₂)* + CH₄", "notation": "A star marks what is bound to the surface. The atoms before a grafted atom count the surface's hydrogens that its ligands have taken, and it may be bonded to more. Me is methyl.", "molecules": ["AlMe₃, trimethylaluminium (TMA)", "N₂H₄, hydrazine", "CH₄, methane"], "structure_from": "r²SCAN+rVV10 in our DFT code relaxed it, after a search with a learned potential. In that functional the step's energy is -1.20 eV, where a negative one is downhill. That doesn't show that the step occurs, and the product may have lower forms.", "series": ["Core levels after a step on several surfaces: first AlMe₃ monomer binds at X–H and loses Me as CH₄; and in this step N₂H₄ replaces the grafted group's Me with NHNH₂, releasing CH₄, changing the surface", "Core levels after a step on AlN(10-10), with one NH₂ on each top Al and one H on each top N: first AlL₃ binds at N–H and loses L as HL; and in this step N₂H₄ replaces the grafted group's L with NHNH₂, releasing HL, changing the ligand L", "Core levels after a step on AlN(10-10), with one NH₂ on each top Al and one H on each top N: first a precursor of Al binds at N–H and loses Me as CH₄; and in this step N₂H₄ replaces the grafted group's Me with NHNH₂, releasing CH₄, changing the rest of the precursor", "Core levels after a step on AlN(10-10), with one NH₂ on each top Al and one H on each top N: first AlMe₃ monomer binds at N–H and loses Me as CH₄; and in this step HY replaces the grafted group's Me with Y, releasing CH₄, changing the molecule HY"], "slab": "The slab was cut from the bulk crystal, with 4 bilayers and the same ending on its back. That and the lowest 2 bilayers are held. The best arrangements from annealing with the learned potential PET-MAD-S were at most 0.01 eV lower in DFT. Here its cell has 49 Al, 62 N, 41 H and C in all, on 0.93 nm², which makes 1.08 of the added species per nm².", "definition": "A binding energy is the energy that takes one electron out of that atom's core shell, with the other electrons relaxed and the nuclei held, as in the main line of an X-ray photoelectron spectrum (XPS). It counts from the clean face's vacuum level, with the substrate's own lines held where they are on the clean face, as spectra are aligned in practice. A measured spectrum counts from the sample's Fermi level, and so lies several eV lower, so it's the distances between the lines here, the substrate's included, that compare with one. A shift is this line less the other, so that a positive one is a higher binding energy. Its initial-state part is the change in the depth of the shell's Kohn–Sham level without a hole, and its final-state part is the rest, which is negative where the hole is better screened. Satellites, multiplets and vibrations are left out.", "method": "Plane-wave PAW DFT in VASP 6.6.1, in r²SCAN, HSE06 and PBEsol, all on that one structure, with a cutoff of 450 eV, real-space projectors, Gaussian smearing of 0.05 eV, the Γ point, and the Coulomb kernel cut off across the vacuum. The PAW files are Al_GW, N_GW, H and C. Each energy is the difference of two self-consistent total energies, with and without the hole (ΔSCF). The hole is spherical and has no spin, and the rest of the core is frozen. The runs have no spin. The electron leaves the slab. Our own classical correction turns the thin slab, with a hole in every cell, into a thick solid with one hole. It treats the hole as a charge in a layered dielectric (after Komsa and Pasquarello, Phys. Rev. Lett. 110, 095505, 2013), whose permittivity is the slab's own answer to a field in r²SCAN. With a hole the bands' fillings are held, with few or no empty bands, so VASP's warnings of too few bands and of their order are expected. The energy is minimised until a step gains under 3 meV, or for at most 16 steps (twice, if those still gain over 30), in PBEsol from the ground state's orbitals, and then in each other functional from the last one's. That aims at the state which grows out of the ground state, though where the hole pulls an empty level down, electrons can drift into it. Charges are Bader's, from critic2, and count the hole's own. They're only a rough guide to a shift, since a hole makes its atom's basin swell, and the border between two atoms of one element moves easily. So a species' gain of Bader electrons overstates what the hole draws from the slab, most of all where its atom is bonded to the surface. A bond here is a distance within about 0.4 Å of the sum of two covalent radii. For H that is 0.3 Å, so a line's fragment may be named without an H that bridges to the surface.", "scale": "The calculation gives only differences, so each functional is made to match one measured line of each element, which no shift depends on: Al 2p3/2 at 72.7 eV from the Fermi level in aluminium (as given by Preobrajenski et al., 2021), with HSE06 made to match r²SCAN on AlCl3 gas instead; N 1s at 405.52 eV in NH3 gas (as given by Jana and Herbert, 2023); C 1s at 290.84 eV in CH4 gas (as given by Wang and Chong, 2025). ", "known_errors": "Our lab check was on OH, water and small molecules on oxides, half of them on TiO₂. r²SCAN missed 14 measured shifts between two lines of one element in one sample by 0.30 eV on average, or 11% of their mean size (HSE06 by 0.31 eV and PBEsol by 0.29 eV), and by 1.1 at most, and had the right sign in 14 of the 14 of 0.2 eV or more. It missed 4 distances between lines of unlike elements by 0.34 eV on average, or 0.16% (HSE06 by 0.26 eV and PBEsol by 0.53 eV), and by 0.5 at most. That met our own marks. It had no case like this one, with such a species on this sort of substrate, so these values' errors may be larger. The scale of Al is set in a metallic crystal, and carries over to other materials less well. On such scales r²SCAN's binding energies of gases were off from measurements by -0.1 to +0.1 eV for Sn, -1.2 to -0.3 eV for Ti, -1.1 to -0.3 eV for Cr, +0.3 to +0.4 eV for Fe and +0.2 to +0.9 eV for Co (at most 0.3%), and no other element was tested. A distance between such a line and another element's has that error too, and shifts between like compounds should be surer. On the molecules by which we chose the PAW files, r²SCAN's shifts differed on average from those of all-electron PySCF, whose whole core relaxes, by 0.15 eV for Al (6%; 6 molecules; 0.09 eV in the final-state part alone), 0.04 eV for N (1%; 8 molecules; 0.02 eV in the final-state part alone) and 0.05 eV for C (1%; 10 molecules; 0.03 eV in the final-state part alone). In tests on a few insulators and semiconductors, a line moved by 0.03 eV on average and 0.16 at most with the holes twice as far apart, at the same coverage (21 holes, in PBEsol); by 0.03 eV on average and 0.10 at most with a thicker slab (9 holes, in PBEsol); by 0.01 eV on average and 0.08 at most with a finer k-mesh (15 holes, in PBEsol); by 0.03 eV on average and 0.13 at most with a cutoff of 600 eV and exact projectors (9 holes, in r²SCAN). Between our thin slabs of one compound, the distance of the substrate's own lines from each other varies by up to about 0.4 eV (0.7 in SrTiO₃). No shift of a surface species from a free molecule was checked against measurements, and such a one also has the error of the face's vacuum level. The lines are for this coverage, and include the field of the species in the other cells. In three PBEsol tests outside metals, a quarter of the coverage moved a line by 0.14 to 0.37 eV, or 14 to 27% of the species' change to the vacuum level. A line also depends on its structure: bonds 0.02 Å shorter moved one molecule's Hf 4f by 0.22 eV.", "substrate": {"about": "Its own lines are of a hole on one atom near the clean slab's middle, which is only 6 Å under its outermost atoms, moved by their initial-state shifts to the mean of that element's atoms there.", "binding_energy_eV": {"Al 2p3/2": {"r²SCAN": 77.44, "HSE06": 77.36, "PBEsol": 77.21}, "N 1s": {"r²SCAN": 400.87, "HSE06": 400.94, "PBEsol": 400.94}}, "electronic_permittivity_in_the_slab's_middle_in_r²SCAN": 4.1, "change_of_the_vacuum_level_from_the_clean_face's_in_r²SCAN_eV": 0.03}, "lines": [{"line": "Al 2p3/2", "atom": "Al1", "which_is": "Al in CH6AlN2, bonded to N and C, and to 2 N of the surface", "atoms_like_it_with_itself": 1, "bond_lengths_ang": {"N": [1.85], "C": [1.99], "surface N": [1.92, 1.94]}, "height_over_the_clean_face's_outermost_heavy_atom_ang": 0.1, "binding_energy_eV": {"r²SCAN": 77.3, "HSE06": 77.24, "PBEsol": 77.12}, "shifts": [{"from": "the substrate's own line", "eV": {"r²SCAN": -0.14, "HSE06": -0.13, "PBEsol": -0.09}, "initial-state_part_in_r²SCAN_eV": -0.52, "final-state_part_in_r²SCAN_eV": 0.38}, {"from": "free AlMe3's Al bonded to 3 C", "eV": {"r²SCAN": -2.04, "HSE06": -2.07, "PBEsol": -2.2}, "initial-state_part_in_r²SCAN_eV": -0.58, "final-state_part_in_r²SCAN_eV": -1.46}], "in_r²SCAN": {"bader_charge_without_and_with_the_hole_e": [2.38, 2.6], "species'_gain_of_bader_electrons_with_the_hole": 0.38, "correction_for_the_hole's_images_already_included_eV": 3.95}}, {"line": "N 1s", "atom": "N2", "which_is": "N in CH6AlN2, bonded to H, N and Al", "atoms_like_it_with_itself": 1, "bond_lengths_ang": {"H": [1.02], "N": [1.45], "Al": [1.85]}, "hydrogen_bonds": ["accepted from N, 2.27 Å from the H", "accepted from N, 2.05 Å from the H", "donated to N, 2.25 Å from the H"], "height_over_the_clean_face's_outermost_heavy_atom_ang": 0.9, "binding_energy_eV": {"r²SCAN": 402.32, "HSE06": 402.35, "PBEsol": 402.39}, "shifts": [{"from": "the substrate's own line", "eV": {"r²SCAN": 1.45, "HSE06": 1.41, "PBEsol": 1.45}, "initial-state_part_in_r²SCAN_eV": 0.51, "final-state_part_in_r²SCAN_eV": 0.94}, {"from": "free N2H4's N bonded to 2 H and N", "eV": {"r²SCAN": -3.64, "HSE06": -3.65, "PBEsol": -3.61}, "initial-state_part_in_r²SCAN_eV": -1.32, "final-state_part_in_r²SCAN_eV": -2.32}], "in_r²SCAN": {"bader_charge_without_and_with_the_hole_e": [-1.17, -1.03], "species'_gain_of_bader_electrons_with_the_hole": 0.19, "correction_for_the_hole's_images_already_included_eV": 4.1}}, {"line": "C 1s", "atom": "C3", "which_is": "C in CH6AlN2, bonded to 3 H and Al", "atoms_like_it_with_itself": 1, "bond_lengths_ang": {"H": [1.09, 1.1, 1.1], "Al": [1.99]}, "height_over_the_clean_face's_outermost_heavy_atom_ang": 1.4, "binding_energy_eV": {"r²SCAN": 287.83, "HSE06": 287.87, "PBEsol": 287.87}, "shifts": [{"from": "free AlMe3's C bonded to 3 H and Al", "eV": {"r²SCAN": -1.62, "HSE06": -1.61, "PBEsol": -1.67}, "initial-state_part_in_r²SCAN_eV": -0.34, "final-state_part_in_r²SCAN_eV": -1.28}], "in_r²SCAN": {"bader_charge_without_and_with_the_hole_e": [-0.65, -1.32], "species'_gain_of_bader_electrons_with_the_hole": 0.14, "correction_for_the_hole's_images_already_included_eV": 4.14}}, {"line": "N 1s", "atom": "N4", "which_is": "N in CH6AlN2, bonded to 2 H and N", "atoms_like_it_with_itself": 1, "bond_lengths_ang": {"H": [1.02, 1.02], "N": [1.45]}, "hydrogen_bonds": ["accepted from N, 2.38 Å from the H"], "height_over_the_clean_face's_outermost_heavy_atom_ang": 2.3, "binding_energy_eV": {"r²SCAN": 404.12, "HSE06": 404.14, "PBEsol": 404.1}, "shifts": [{"from": "the substrate's own line", "eV": {"r²SCAN": 3.26, "HSE06": 3.2, "PBEsol": 3.16}, "initial-state_part_in_r²SCAN_eV": 1.63, "final-state_part_in_r²SCAN_eV": 1.63}, {"from": "free N2H4's N bonded to 2 H and N", "eV": {"r²SCAN": -1.84, "HSE06": -1.86, "PBEsol": -1.91}, "initial-state_part_in_r²SCAN_eV": -0.2, "final-state_part_in_r²SCAN_eV": -1.64}], "in_r²SCAN": {"bader_charge_without_and_with_the_hole_e": [-0.81, -0.92], "species'_gain_of_bader_electrons_with_the_hole": 0.14, "correction_for_the_hole's_images_already_included_eV": 4.3}}, {"line": "N 1s", "atom": "N5", "which_is": "surface N bonded to 2 H and Al, and to Al of the species", "atoms_like_it_with_itself": 1, "bond_lengths_ang": {"H": [1.02, 1.02], "Al": [1.88], "species Al": [1.94]}, "hydrogen_bonds": ["donated to N, 2.29 Å from the H", "donated to N, 2.15 Å from the H"], "height_over_the_clean_face's_outermost_heavy_atom_ang": 0.0, "binding_energy_eV": {"r²SCAN": 402.69, "HSE06": 402.74, "PBEsol": 402.62}, "shifts": [{"from": "the substrate's own line", "eV": {"r²SCAN": 1.83, "HSE06": 1.8, "PBEsol": 1.68}, "initial-state_part_in_r²SCAN_eV": 0.76, "final-state_part_in_r²SCAN_eV": 1.07}], "in_r²SCAN": {"bader_charge_without_and_with_the_hole_e": [-1.73, -1.52], "correction_for_the_hole's_images_already_included_eV": 3.89}}, {"line": "N 1s", "atom": "N6", "which_is": "surface N bonded to 3 Al, and to Al of the species", "atoms_like_it_with_itself": 1, "bond_lengths_ang": {"Al": [1.88, 1.88, 1.9], "species Al": [1.92]}, "height_over_the_clean_face's_outermost_heavy_atom_ang": -1.7, "binding_energy_eV": {"r²SCAN": 400.93, "HSE06": 401.01, "PBEsol": 401.01}, "shifts": [{"from": "the substrate's own line", "eV": {"r²SCAN": 0.06, "HSE06": 0.07, "PBEsol": 0.06}, "initial-state_part_in_r²SCAN_eV": -0.02, "final-state_part_in_r²SCAN_eV": 0.08}], "in_r²SCAN": {"bader_charge_without_and_with_the_hole_e": [-2.41, -1.77], "correction_for_the_hole's_images_already_included_eV": 3.71}}], "agreement_of_the_functionals": {"shifts_whose_sign_they_agree_on": 7, "shifts_whose_sign_they_disagree_on": 0, "other_shifts_within_0.1_eV_of_zero_in_one_or_more": 2, "their_mean_span": "0.07 eV, or 4% of the shifts' mean size"}, "clean_face's_top_atoms'_binding_energies_in_r²SCAN_eV": ["N bonded to 2 H and Al, 0.0 Å deep: 401.86", "Al bonded to 4 N, 1.7 Å deep: 77.46", "N bonded to H and 3 Al, 1.8 Å deep: 401.85", "N bonded to 4 Al, 2.7 Å deep: 400.91", "Al bonded to 4 N, 2.7 Å deep: 77.59"], "structure": {"about": "In Å, with z along the outward normal. The atoms with lines are numbered, and the rest of the species and the slab's nearest atoms follow.", "cell_ang": [[10.556, 0.0, 0.0], [-4.685, 8.773, 0.0], [0.0, 0.0, 27.0]], "atoms": ["Al1 0.00 0.00 0.00", "N2 1.62 0.44 0.76", "C3 -1.11 -1.09 1.24", "N4 1.39 0.92 2.11", "N5 -0.93 1.69 -0.14", "N6 0.27 -0.47 -1.85", "H -1.96 -1.68 0.88", "H -1.51 -0.40 2.00", "H -0.48 -1.80 1.79", "H 2.49 -0.09 0.69", "H 2.14 1.55 2.37", "H 1.42 0.14 2.77", "H -0.40 2.39 0.38", "H -1.86 1.58 0.28", "Al -1.34 -0.66 -2.79", "Al 1.34 0.76 -2.79", "Al -1.17 2.24 -1.92", "Al 1.16 -2.15 -1.87", "H -2.61 -1.68 -1.01", "H 1.71 2.44 0.31", "H -3.33 -0.15 0.47", "H -1.12 -3.63 0.58", "H 2.84 1.22 -1.00", "N 4.18 -1.30 -0.17", "H 1.65 -2.22 0.60", "H 3.65 -2.03 0.27", "H 4.91 -0.94 0.43", "H 0.80 -3.52 0.13", "N -1.34 -4.27 -0.17", "N 3.03 0.97 -1.97", "N -2.46 -1.95 -1.98", "N 1.47 -2.83 -0.19", "Al 3.93 -0.71 -1.88", "N -3.75 0.60 -0.07", "N -2.27 0.99 -2.79", "N 1.62 3.36 -0.10"]}, "run_times": ["the ground state of a slab in VASP, in PBEsol and then r²SCAN and then HSE06, with its answer to a field (153 atoms): 788 s on 16 vCPUs (AMD EPYC).", "a core hole of a slab in VASP, in PBEsol and then r²SCAN and then HSE06, 6 runs (153 atoms): 396 to 681 s each on 16 vCPUs (AMD EPYC, Intel Xeon)."]}